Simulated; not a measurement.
{"formula": "Li4Ca(BO3)2", "space_group": "Pnnm", "property": "Seebeck coefficient against doping and temperature", "of": {"carriers": "holes"}, "method": {"name": "Boltzmann equation at a constant relaxation time, on HSE06's bands with spin–orbit coupling, as our own script fitted them to its levels and r²SCAN's", "program": "The DFT code and BoltzTraP2 26.3.1", "known_error": "In our only tests with gaps over 1 eV in r²SCAN, on three oxides and TiCoSb, whose gaps reach 2.2 eV, it fell short of all 14 measured coefficients, typically by a third. Our checks add no k-points between the lines that a note describes, so a value can occasionally be off by several times what they show, above all where many bands cross near an edge, as in a supercell."}, "notes": ["Each mass is that of one parabolic band with as many holes and the same conductivity or Seebeck coefficient.", "The values without an axis are for grains of all orientations side by side.", "While one sign of carrier conducts, the coefficient depends on how the relaxation time changes with energy, and not on its length. The second set of values has scattering in proportion to the density of states, which in doped crystals missed measurements by more, nearly always falling short, and sometimes had the wrong sign.", "Doping only moves the Fermi level in the static crystal's bands, which is crude at 10²¹ per cm³. Phonon drag and polarons are left out, and whether the crystal can be so doped or so heated isn't calculated.", "The remaining notes are on the crystal's structure and ground state.", "The gap in r²SCAN is typically 20 to 30% too narrow, by our tests."], "caution": "Some of these results are doubtful; see the notes after them.", "structure": {"cell": {"a": 8.055, "b": 9.211, "c": 3.464}, "sites": [["Li", "4g", 0.169, 0.4523, 0], ["Li", "4g", 0.4854, 0.8019, 0], ["Ca", "2a", 0, 0, 0], ["B", "4g", 0.2274, 0.7098, 0], ["O", "4g", 0.0711, 0.6499, 0], ["O", "4g", 0.2526, 0.8584, 0], ["O", "4g", 0.3647, 0.6188, 0]], "relaxed_in": "r²SCAN", "starting_structure": "a calculated one from the Materials Project"}, "values": {"net_doping_per_cm3": [1e+18, 1e+19, 1e+20, 1e+21], "seebeck_coefficient_microvolt_per_K": {"300 K": [846, 647, 449, 250], "600 K": [898, 700, 501, 302], "900 K": [922, 724, 526, 327]}, "seebeck_coefficient_with_scattering_by_density_of_states_microvolt_per_K": {"300 K": [839, 641, 444, 257], "600 K": [942, 744, 546, 350], "900 K": [970, 772, 573, 374]}, "seebeck_coefficient_by_axis_microvolt_per_K": {"a": {"300 K": [829, 631, 433, 236], "600 K": [900, 702, 504, 307], "900 K": [938, 740, 541, 343]}, "b": {"300 K": [852, 654, 455, 256], "600 K": [897, 698, 500, 301], "900 K": [917, 718, 520, 320]}, "c": {"300 K": [846, 648, 449, 252], "600 K": [899, 700, 502, 303], "900 K": [921, 723, 524, 325]}}, "conductivity_over_relaxation_time_1e18_per_ohm_m_s": {"300 K": [0.0021, 0.021, 0.21, 2.0], "600 K": [0.0017, 0.017, 0.17, 1.6], "900 K": [0.0015, 0.015, 0.15, 1.5]}, "conductivity_over_relaxation_time_by_axis_1e18_per_ohm_m_s": {"a": {"300 K": [0.0016, 0.016, 0.16, 1.5], "600 K": [0.0012, 0.012, 0.12, 1.2], "900 K": [0.0011, 0.011, 0.11, 1.1]}, "b": {"300 K": [0.004, 0.04, 0.4, 3.9], "600 K": [0.0032, 0.032, 0.32, 3.2], "900 K": [0.003, 0.03, 0.29, 2.9]}, "c": {"300 K": [0.00074, 0.0074, 0.074, 0.71], "600 K": [0.0006, 0.006, 0.06, 0.59], "900 K": [0.00055, 0.0055, 0.055, 0.54]}}, "fermi_level_below_the_valence_band_top_eV": {"300 K": [-0.2, -0.14, -0.08, -0.02], "600 K": [-0.44, -0.32, -0.2, -0.08], "900 K": [-0.7, -0.52, -0.34, -0.16]}, "conductivity_mass_in_electron_masses": {"300 K": [13, 13, 13, 14], "600 K": [17, 17, 17, 17], "900 K": [18, 18, 18, 18]}, "seebeck_mass_in_electron_masses": {"300 K": [15, 15, 15, 15], "600 K": [11, 11, 11, 11], "900 K": [9.2, 9.2, 9.2, 9.0]}, "highest_power_factor_over_relaxation_time_1e10_W_per_m_K2_s": {"300 K": 13, "600 K": 15, "900 K": 16}, "doping_at_that_power_factor_per_cm3": {"300 K": 1e+21, "600 K": 1e+21, "900 K": 1e+21}, "seebeck_coefficient_at_that_power_factor_microvolt_per_K": {"300 K": 250, "600 K": 302, "900 K": 327}, "gap_of_these_bands_eV": 6.68}, "ground_state": {"method": "r²SCAN", "program": "dft", "energy_above_hull_meV_per_atom": 0, "magnetic_order": "none"}, "notes_on_the_results": {"notes": ["The holes are so heavy that they may hop rather than move in bands, which the calculation assumes.", "The bands are r²SCAN's, corrected by a fit to HSE06's own levels at 39 k-points. Near the edges the fit misses a point that is left out of it by about 2 meV, on average.", "The bands have a gap of 6.68 eV, against a gap of 5.52 eV in r²SCAN with spin–orbit coupling.", "Within 0.3 eV of their top, the valence bands have maxima at Γ (one valley), at the zone-boundary point k = (0.5, 0, 0) (one valley, 0.03 eV lower), at the zone-boundary point k = (0, 0.5, 0) (one valley, 0.04 eV lower) and at the zone-boundary point k = (0.5, 0.5, 0.5) (one valley, 0.19 eV lower). Here k is in the reciprocal axes of the conventional cell. Valleys with a barrier of under 15 meV between them count as one. Where two bands cross, the interpolation can make the crossing look like a valley.", "The sums count the calculated bands' states within 1.2 eV of the band edges, with BoltzTraP2's limit on the Fermi function's argument (fd._FD_XMAX) set to 60. For the second set, our script finds the mean squared velocity at each energy in bins of 0.005 meV, on up to eight randomly shifted k-meshes.", "BoltzTraP2 interpolated the bands from 484 k-points that symmetry leaves distinct, and misses further points near the edges by about 1 meV. The crystal's lattice planes lie up to 9.2 Å apart, so each k-point near a band edge was put on a line of 12 across the zone, at right angles to those planes. As a check, the sums were repeated with lines of half as many, and with a Fourier series that is smoother from one line to the next, each time with other random shifts. That changes the given tables of Seebeck coefficients and conductivities by 4% or less, with a coefficient's size taken as at least 86 μV/K and at most 500.", "The highest power factor is sought among the dopings of 10¹⁷ to 10²¹ per cm³ that give the coefficient the carriers' own sign, and leave the Fermi level within 0.5 eV of the gap. At 300, 600 and 900 K it is still rising at one of those limits."]}, "run_times": {"this_property": ["r²SCAN+SOC single point with band energies, 6 runs (26 atoms, 40 k-points): from 10 s (bands at 8 k-points) to 66 s (bands at 65 k-points) on 16 vCPUs, summing to 2.8 min.", "Gaussian-process model of a hybrid's correction to the bands, 3 runs: 2 s each on 4 vCPUs (AMD EPYC), summing to 6 s.", "HSE06+SOC single point with band energies, 2 runs (26 atoms, 12 k-points, light settings): 1.8 min (bands at 13 k-points) and 2.4 min (bands at 18 k-points) on 16 vCPUs (Intel Xeon).", "r²SCAN+SOC single point with band energies, 3 runs (26 atoms, 40 k-points, bands at 102 k-points): 55 s to 3.5 min each on 16 vCPUs (Intel Xeon), summing to 5.6 min.", "BoltzTraP2, band interpolation and Boltzmann transport, 3 runs (26 atoms, 18 bands): from 33 s (484 irreducible k-points) to 37 s (295 irreducible k-points) on 4 vCPUs (AMD EPYC), summing to 1.8 min.", "BoltzTraP2, band interpolation and search for valleys (26 atoms, 18 bands, 184 irreducible k-points): 3 s on 4 vCPUs (AMD EPYC).", "Together these used 3.5 vCPU-hours."]}}